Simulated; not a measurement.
{"material": "amorphous SiO₂/largely crystalline HfO₂ with an oxide layer of 75% Sr and 25% Sc", "family": "dipole layers between amorphous silica and largely crystalline hafnia", "design": {"dopant": "Sc", "codopant": "Sr", "share": 75}, "added_cations_1e14_per_cm2": {"Sc": 1.81, "Sr": 5.44}, "method": "Learned potentials made this structure. NEP89 quenched the two films, and PET-MAD relaxed them, and then, with every mass set to 25 u, melted the middle of the stack at 5000 K, held it at 3200 K for 4.5 ps, cooled it to 1400 K in 9 ps and then to 100 K, and relaxed it. r²SCAN at 500 eV (PAW, Γ point, dipole correction) then relaxed it for up to 12 steps, towards 0.12 eV/Å. Atoms tagged 0 stayed where the potentials put them, and those tagged 2 moved as one body. The undoped stacks' and crystalline oxides' values were calculated beforehand in the DFT code, with the same PAW files. A threshold shift is the vacuum step of a blank, which is the same stack with a layer of HfO₂, less this stack's.", "check_against_measurements": "This method missed its check: for six elements, differences between mean shifts were 0.32 V off, where 0.25 was allowed and predicting no change gives 0.44. That supports a large change's direction, and not its size. The other quantities are unchecked. Measured with Sc alone, in other stacks: −0.05 V for a whole film of its oxide, with fixed charge taken out (Adachi et al., ECS Transactions 11(4), 157, 2007). Measured with Sr alone, in other stacks: the most negative of five caps of unknown dose (Kirsch et al., Applied Physics Letters, 2008), whose shifts were 0.25 to 0.6 V in size (Sivasubramani et al., VLSI Symposium 2007).", "limits": "There is no silicon channel, gate metal or fixed charge, and the layer was put at the interface by hand. The potentials have no explicit long-range electrostatics. PET-MAD's energies favour large dipoles more than r²SCAN's do, so it probably exaggerates differences between layers. The slab's free faces can set its gap. The melt's height is fixed by an assumed volume for each oxide, which the added thickness mostly repeats.", "note": "This is one small glass. Its step scatters from glass to glass by 0.6 to 1.2 V, depending on the layer, so only the mean of many is a prediction. A state's shares are as the DFT code divides it among the atoms, and another division would give other shares.", "zero_of_the_shifts": "The blank only adds HfO₂ to HfO₂, which should shift nothing, yet its vacuum step lies 0.26 ± 0.05 V from that of the stack with no layer, for an unknown cause. So the zero of these shifts is unsure by about that much, and those from the blank were mostly more negative than the measured ones.", "threshold_shift_of_all_cells_V": {"mean": -0.955, "standard_error": 0.077, "cells": 127, "mean_from_the_stack_with_no_layer": -0.691}, "r2SCAN": {"vacuum_step_hafnia_less_silica_eV": -0.465, "slab_gap_eV": 3.917, "highest_filled_state_shares": {"O": 0.93, "Si": 0.0, "Hf": 0.05, "Sr": 0.02, "Sc": 0.01}, "lowest_empty_state_shares": {"O": 0.67, "Si": 0.28, "Hf": 0.0, "Sr": 0.05, "Sc": 0.0}, "threshold_shift_V": -1.538, "largest_force_left_eV_per_angstrom": 0.411, "dopants": {"Sc": {"effective_coordination_number": 5.46, "oxygen_bond_angstrom": 2.091, "share_of_its_oxygens_on_Si": 0.8, "share_of_its_oxygens_on_Hf": 0.5}, "Sr": {"effective_coordination_number": 5.73, "oxygen_bond_angstrom": 2.545, "share_of_its_oxygens_on_Si": 0.81, "share_of_its_oxygens_on_Hf": 0.3}}, "Si_O_Si_bridges": 39, "oxygens_on_one_Si": 18, "O_O_bonds": 0}, "structure_from_the_learned_potentials": {"cell_angstrom": [10.5, 10.5, 30.0], "elements": "O O Si O Si Si Si O O O O Si O O O O O O O Si O Si O Si O Si Si O O Si O Si O O O O O Si O O Si O Si Si O O Si O O O O Si Si O O O Si O Si O O O O O O O O Si O Si Si O Hf O O Hf O Hf O O Hf O Hf O O O O O Hf Hf O O Hf O O O O Hf O O Hf O O O O O O O Hf Hf O O O O Hf O Hf O Hf Hf O O Hf Hf Hf O O Hf O O Hf O Hf O O O O Hf O Hf O O O O O O O Sr Sr O O O O O Sr O Sr Sc Sr Sc Sr", "tags": "01110001101101101001010101101101101111000100010111111011000110001001110122111111122221211221121121211211112212212122222112221121222221112211212111111111111111111", "positions_angstrom": [[1.367, 3.552, 9.414], [0.209, 4.496, 11.578], [7.025, 4.688, 9.904], [3.208, 0.083, 12.578], [2.68, 0.043, 7.619], [1.785, 3.06, 7.918], [7.221, 2.867, 6.302], [2.317, 6.063, 11.44], [9.054, 9.392, 11.413], [1.906, 1.447, 7.851], [6.57, 9.236, 11.998], [7.148, 4.599, 13.039], [5.672, 4.278, 9.006], [7.166, 9.684, 14.986], [7.894, 5.679, 14.095], [3.459, 10.0, 8.965], [1.473, 1.164, 14.284], [0.466, 3.497, 6.992], [2.461, 7.602, 8.944], [1.89, 0.711, 15.802], [6.526, 1.433, 5.901], [0.809, 5.982, 11.846], [8.234, 2.994, 7.655], [7.543, 9.951, 10.986], [9.153, 5.465, 6.925], [7.671, 6.164, 15.768], [4.672, 0.831, 16.662], [6.089, 9.77, 7.135], [2.863, 8.073, 13.643], [2.706, 9.072, 12.355], [8.081, 5.749, 9.243], [10.476, 8.71, 11.104], [9.95, 2.174, 10.912], [5.876, 3.805, 6.515], [8.434, 1.496, 14.97], [10.263, 7.096, 11.165], [8.063, 5.026, 16.818], [0.785, 3.127, 10.907], [10.291, 7.312, 8.238], [7.688, 7.738, 7.713], [4.943, 3.433, 7.826], [9.794, 9.562, 14.969], [8.811, 6.591, 8.046], [9.366, 3.856, 6.772], [3.839, 0.305, 6.471], [3.656, 8.464, 11.134], [5.399, 0.698, 6.868], [1.834, 2.289, 11.804], [7.732, 3.284, 10.139], [6.285, 7.041, 15.781], [6.75, 5.268, 11.479], [1.885, 6.836, 14.355], [8.417, 2.453, 11.312], [5.242, 8.067, 8.925], [8.092, 3.305, 12.683], [1.329, 7.328, 15.778], [3.756, 8.474, 9.496], [8.5, 3.417, 5.383], [6.584, 8.789, 8.303], [5.757, 4.266, 13.698], [0.612, 6.414, 13.434], [1.533, 9.385, 7.322], [3.312, 3.668, 7.616], [7.314, 9.8, 9.352], [10.329, 9.332, 18.775], [0.505, 9.265, 9.715], [5.182, 1.82, 8.058], [8.552, 10.496, 15.424], [7.599, 1.048, 11.419], [2.563, 1.539, 13.075], [1.046, 8.33, 8.501], [1.097, 9.136, 12.168], [8.458, 9.637, 23.083], [4.96, 0.572, 24.61], [8.56, 9.37, 20.909], [1.35, 0.357, 18.588], [1.379, 9.34, 20.95], [5.091, 5.299, 19.044], [6.829, 1.261, 18.94], [4.988, 9.327, 20.937], [10.226, 2.751, 20.42], [10.206, 5.505, 22.801], [1.454, 4.386, 23.087], [3.208, 0.249, 22.798], [3.207, 5.496, 22.792], [1.38, 6.785, 20.872], [10.208, 0.254, 22.79], [6.804, 6.587, 18.807], [1.415, 5.48, 19.364], [6.708, 6.972, 24.183], [1.456, 0.571, 24.611], [2.693, 6.962, 18.744], [5.083, 0.04, 19.276], [1.454, 3.013, 24.561], [3.144, 9.686, 19.057], [10.232, 4.151, 18.962], [4.953, 3.014, 24.565], [8.501, 5.423, 19.151], [3.206, 2.97, 22.605], [6.812, 9.205, 18.991], [6.73, 2.698, 20.508], [8.455, 5.824, 24.617], [1.588, 1.735, 17.011], [1.674, 1.674, 20.125], [1.416, 4.086, 20.985], [4.884, 1.586, 20.604], [10.207, 8.227, 22.604], [6.707, 8.226, 22.6], [6.672, 7.842, 20.481], [10.208, 6.975, 24.189], [4.957, 5.823, 24.606], [4.836, 6.879, 20.385], [10.208, 2.978, 22.603], [8.479, 4.137, 20.876], [3.208, 6.969, 24.18], [3.207, 8.222, 22.596], [10.209, 1.721, 24.185], [6.709, 0.253, 22.793], [6.708, 1.719, 24.188], [3.261, 2.879, 20.518], [6.768, 3.998, 18.954], [8.459, 0.571, 24.611], [1.457, 9.636, 23.082], [3.208, 1.719, 24.189], [10.252, 8.034, 20.459], [5.032, 4.098, 20.944], [8.457, 8.266, 24.556], [3.058, 8.122, 20.417], [4.957, 8.264, 24.554], [8.459, 3.013, 24.558], [4.957, 4.381, 23.086], [6.708, 5.5, 22.795], [8.458, 4.388, 23.088], [3.144, 4.281, 19.11], [4.63, 5.45, 17.216], [10.221, 6.672, 18.782], [1.46, 8.265, 24.555], [4.959, 9.635, 23.082], [8.5, 1.596, 20.774], [8.513, 0.11, 19.289], [1.46, 5.824, 24.612], [1.411, 9.861, 16.626], [6.702, 2.974, 22.607], [5.692, 1.845, 15.971], [3.039, 5.753, 14.551], [8.487, 6.829, 20.668], [5.238, 9.841, 17.121], [3.711, 7.588, 16.632], [6.009, 1.142, 13.622], [8.68, 7.437, 16.091], [3.794, 2.388, 13.563], [8.451, 10.234, 17.093], [4.108, 1.434, 18.057], [10.02, 1.399, 18.813], [4.091, 3.835, 15.531], [3.504, 0.457, 15.598], [4.36, 6.047, 12.472], [10.4, 8.458, 16.623], [7.826, 2.647, 16.95], [6.949, 8.708, 16.816], [8.323, 8.109, 13.49]]}, "structure_after_r2SCAN": {"cell_angstrom": [10.5, 10.5, 30.0], "elements": "O O Si O Si Si Si O O O O Si O O O O O O O Si O Si O Si O Si Si O O Si O Si O O O O O Si O O Si O Si Si O O Si O O O O Si Si O O O Si O Si O O O O O O O O Si O Si Si O Hf O O Hf O Hf O O Hf O Hf O O O O O Hf Hf O O Hf O O O O Hf O O Hf O O O O O O O Hf Hf O O O O Hf O Hf O Hf Hf O O Hf Hf Hf O O Hf O O Hf O Hf O O O O Hf O Hf O O O O O O O Sr Sr O O O O O Sr O Sr Sc Sr Sc Sr", "tags": "01110001101101101001010101101101101111000100010111111011000110001001110122111111122221211221121121211211112212212122222112221121222221112211212111111111111111111", "positions_angstrom": [[1.367, 3.552, 9.414], [0.175, 4.454, 11.526], [7.045, 4.656, 9.898], [3.276, 0.06, 12.513], [2.68, 0.043, 7.619], [1.785, 3.06, 7.918], [7.221, 2.867, 6.302], [2.373, 5.862, 11.323], [9.073, 9.323, 11.388], [1.906, 1.447, 7.851], [6.566, 9.24, 11.942], [7.265, 4.41, 12.991], [5.672, 4.278, 9.006], [7.365, 9.584, 14.737], [8.021, 5.504, 13.971], [3.459, 10.0, 8.965], [1.565, 1.15, 14.218], [0.466, 3.497, 6.992], [2.461, 7.602, 8.944], [2.08, 0.671, 15.705], [6.526, 1.433, 5.901], [0.876, 5.91, 11.782], [8.234, 2.994, 7.655], [7.581, 9.921, 10.963], [9.153, 5.465, 6.925], [7.897, 5.981, 15.624], [4.844, 0.599, 16.456], [6.089, 9.77, 7.135], [2.948, 8.03, 13.628], [2.788, 9.019, 12.352], [8.081, 5.749, 9.243], [10.536, 8.697, 11.124], [9.994, 2.095, 10.742], [5.876, 3.805, 6.515], [8.697, 1.328, 14.652], [10.35, 7.074, 11.153], [8.373, 4.82, 16.608], [0.766, 3.099, 10.864], [10.291, 7.312, 8.238], [7.688, 7.738, 7.713], [4.943, 3.433, 7.826], [9.972, 9.313, 14.563], [8.811, 6.591, 8.046], [9.366, 3.856, 6.772], [3.839, 0.305, 6.471], [3.67, 8.467, 11.1], [5.399, 0.698, 6.868], [1.861, 2.284, 11.728], [7.734, 3.232, 10.063], [6.535, 6.897, 15.6], [6.745, 5.124, 11.485], [2.097, 6.692, 14.24], [8.484, 2.391, 11.193], [5.242, 8.067, 8.925], [8.329, 3.251, 12.554], [1.599, 7.146, 15.703], [3.756, 8.474, 9.496], [8.5, 3.417, 5.383], [6.584, 8.789, 8.303], [5.993, 3.8, 13.694], [0.775, 6.291, 13.378], [1.533, 9.385, 7.322], [3.312, 3.668, 7.616], [7.314, 9.8, 9.352], [10.577, 8.917, 18.453], [0.505, 9.265, 9.715], [5.182, 1.82, 8.058], [8.818, 10.322, 15.075], [7.653, 1.015, 11.351], [2.586, 1.482, 12.98], [1.046, 8.33, 8.501], [1.18, 9.124, 12.148], [8.813, 9.277, 22.74], [5.315, 0.213, 24.267], [8.873, 9.008, 20.568], [1.684, -0.144, 18.539], [1.699, 9.052, 20.479], [5.421, 4.988, 18.771], [7.159, 0.936, 18.602], [5.354, 8.976, 20.606], [10.589, 2.392, 20.098], [10.56, 5.145, 22.458], [1.808, 4.026, 22.744], [3.563, -0.111, 22.455], [3.561, 5.136, 22.449], [1.754, 6.465, 20.536], [10.563, -0.106, 22.447], [7.133, 6.235, 18.573], [1.764, 5.104, 19.052], [7.063, 6.612, 23.84], [1.811, 0.211, 24.268], [3.157, 6.503, 18.459], [5.441, -0.297, 18.993], [1.808, 2.653, 24.218], [3.54, 9.243, 18.695], [10.564, 3.761, 18.639], [5.308, 2.655, 24.222], [8.843, 5.065, 18.861], [3.56, 2.611, 22.262], [7.144, 8.88, 18.638], [7.079, 2.355, 20.184], [8.81, 5.465, 24.274], [2.006, 1.732, 16.877], [2.022, 1.292, 19.936], [1.787, 3.744, 20.632], [5.264, 1.217, 20.342], [10.561, 7.868, 22.261], [7.062, 7.866, 22.257], [7.045, 7.516, 20.167], [10.562, 6.615, 23.846], [5.312, 5.463, 24.263], [5.198, 6.534, 20.146], [10.563, 2.618, 22.26], [8.817, 3.775, 20.553], [3.563, 6.61, 23.837], [3.562, 7.862, 22.253], [10.564, 1.361, 23.842], [7.064, -0.106, 22.45], [7.063, 1.359, 23.845], [3.636, 2.492, 20.144], [7.089, 3.664, 18.652], [8.813, 0.212, 24.268], [1.812, 9.276, 22.739], [3.562, 1.36, 23.846], [10.566, 7.639, 20.13], [5.349, 3.745, 20.593], [8.812, 7.907, 24.213], [3.446, 7.713, 20.087], [5.311, 7.904, 24.211], [8.814, 2.653, 24.215], [5.312, 4.022, 22.743], [7.063, 5.141, 22.452], [8.812, 4.028, 22.745], [3.491, 3.876, 18.704], [5.06, 5.138, 16.911], [10.573, 6.266, 18.533], [1.814, 7.905, 24.212], [5.313, 9.276, 22.739], [8.835, 1.246, 20.444], [8.849, -0.206, 18.972], [1.814, 5.464, 24.269], [1.509, 9.832, 16.452], [7.057, 2.614, 22.264], [5.8, 1.677, 15.782], [3.215, 5.545, 14.38], [8.834, 6.466, 20.382], [5.494, 9.636, 16.827], [4.095, 7.275, 16.339], [6.063, 1.044, 13.47], [8.904, 7.252, 15.895], [3.786, 2.429, 13.394], [8.813, 10.018, 16.749], [4.364, 1.145, 17.909], [10.438, 0.978, 18.581], [3.949, 3.52, 15.718], [3.664, 0.271, 15.384], [4.109, 4.581, 12.276], [10.605, 8.338, 16.295], [7.957, 2.455, 16.591], [7.239, 8.579, 16.53], [8.194, 7.89, 13.277]]}, "run_times": ["melt and quench of 2 cells with the learned potential PET-MAD, 64 runs (161 atoms): 1,983 to 5,101 s each on 4 vCPUs (AMD EPYC, Intel Xeon).", "r²SCAN relaxation, 127 runs (161 atoms): 94 to 748 s each on 16 vCPUs (AMD EPYC, Intel Xeon).", "HSE06 single point, 4 runs (161 atoms): 388 to 964 s each on 16 vCPUs (AMD EPYC, Intel Xeon)."]}